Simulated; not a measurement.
{"formula": "LiPuBr4", "space_group": "P2/m", "property": "effective masses", "method": {"name": "r²SCAN+rVV10 without spin–orbit coupling or phonons, as the bare bands' conductivity masses, averaged over each edge's carriers at 300 K", "program": "The DFT code and BoltzTraP2 26.3.1"}, "notes": ["The layers lie in the bc plane.", "A carrier's mass is the harmonic mean over directions.", "The distance to the next band is the least at one k-point, among the states within 0.1 eV of the edge.", "The moments are held in their order, which a real crystal may have lost at 300 K. Another order, even of nearly the same energy, can halve or double a heavy mass.", "Values are capped at 50 mₑ. A heavier mass is only rough, and the interpolation's noise can make it far too light.", "In reality an actinide's 5f bands are much changed by spin–orbit coupling and by correlation, which are left out, so the figures for any edge that is made of them are only a rough guide.", "The remaining notes are on the crystal's structure and ground state.", "A partly filled 5f shell has several states in r²SCAN, and a calculation can end in one that is up to 0.1 eV per atom above the lowest, with another gap and another ranking of the magnetic orders.", "r²SCAN puts the filled 5f levels of plutonium too high and the empty ones too low, so the real gap may be much wider than r²SCAN's, as it was by 1.5 to 2 eV in our tests of three dioxides.", "With spin–orbit coupling a gap in r²SCAN+rVV10 is usually too narrow, so it needn't be nearer the real one than the gap without.", "r²SCAN+rVV10 can choose the wrong magnetic order, or give one to a crystal that really has none."], "caution": "Some of these results are doubtful; see the notes after them.", "structure": {"cell": {"a": 6.244, "b": 4.226, "c": 6.906, "beta": 92.13}, "sites": [["Li", "1a", 0, 0, 0], ["Pu", "1f", 0, 0.5, 0.5], ["Br", "2m", 0.2568, 0, 0.6785], ["Br", "2n", 0.2403, 0.5, 0.1632]], "relaxed_in": "r²SCAN+rVV10", "starting_structure": "a calculated one from the Alexandria database"}, "values": {"electron_mass_mₑ": "over 50", "electron_masses_by_direction_mₑ": {"at 11° from [101]": "over 50", "at 6° from [10−1]": "over 50", "along b": "over 50"}, "electron_mass_within_layers_mₑ": "over 50", "electron_density_of_states_mass_mₑ": 27, "effective_density_of_conduction_states_at_300_K_per_cm3": 3.4e+21, "distance_to_the_next_conduction_band_of_its_spin_eV": 0.21, "hole_mass_mₑ": "over 50", "hole_masses_by_direction_mₑ": {"along c": "over 50", "along b": "over 50", "normal to the bc plane": "over 50"}, "hole_mass_within_layers_mₑ": "over 50", "hole_density_of_states_mass_mₑ": 30, "effective_density_of_valence_states_at_300_K_per_cm3": 4.1e+21, "distance_to_the_next_valence_band_of_its_spin_eV": 0.09}, "ground_state": {"method": "r²SCAN+rVV10", "program": "dft", "energy_above_hull_meV_per_atom": 51, "magnetic_order": "antiferromagnetic"}, "notes_on_the_results": {"notes": ["Electrons: 180 mₑ at 11° from [101], 270 at 6° from [10−1] and 360 along b, with a harmonic mean of 250. Within the layers the mass runs from 230 mₑ along c to 360 along b, with a harmonic mean of 280. Their density-of-states mass, with all bands and valleys, is 26.6 mₑ. At the edge's own wavevector, the next band of its spin lies 0.25 eV higher. Among the states within 0.1 eV of the edge, that vertical distance falls to about 0.21 eV.", "Holes: 210 mₑ along c, 2900 along b and 4500 normal to the bc plane, with a harmonic mean of 560. Within the layers the mass runs from 210 mₑ along c to 2900 along b, with a harmonic mean of 390. Their density-of-states mass, with all bands and valleys, is 30.0 mₑ. At the edge's own wavevector, the next band of its spin lies 0.11 eV lower. Among the states within 0.1 eV of the edge, that vertical distance falls to about 0.09 eV.", "HSE06 puts a band edge in another valley, so the masses may differ from these.", "The gap of these bands, 1.06 eV, is well under HSE06's, 3.37, so their edges may be other states than the real ones, or have other shapes.", "The magnetic cell is twice as large as the crystal's primitive cell. That folds the bands, so the next band can be the same one, brought from another wavevector.", "The remaining notes are on the crystal's structure and ground state.", "The ground state's moments on plutonium are the spins alone, without the orbital moments that spin–orbit coupling brings. The real moments on plutonium, and their order, may be quite different, or they may vanish."], "on_the_method": {"known_error": "We have no test on magnets or on bands as narrow as its electrons' and holes', whose masses depend strongly on the functional, and whose real carriers often hop as small polarons."}}, "run_times": {"this_property": ["r²SCAN+rVV10 single point with band energies, 5 runs (12 atoms, 120 k-points, spin-polarised): from 41 s (bands at 46 k-points) to 2.8 min (bands at 320 k-points) on 16 vCPUs (Intel Xeon), summing to 7.5 min.", "BoltzTraP2, band interpolation and Boltzmann transport (12 atoms, 12 bands, 46 irreducible k-points): 4 s on 4 vCPUs (AMD EPYC).", "Together these used 2.0 vCPU-hours."]}}